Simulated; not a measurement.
{"formula": "Zr6VAs2", "space_group": "P-62m", "property": "magnetic ground state among collinear orders", "method": {"name": "r²SCAN", "program": "dft", "known_error": "On metals of V to Ni other than oxides and halides in our tests, it told rightly whether a magnet has a net moment or is an antiferromagnet in 82 of 96, made strong magnets' net moments 14% too large on average, and gave moments to 13 of 22 that have no magnetic order. Its competing phases and elements may have used any of our builds. Put on one zero, their energies agreed within 0.13 meV per atom in nine of ten, but about one magnetic run in fifty ended in another state."}, "notes": ["The moments are spins alone, and a site's is that within a sphere whose radius is about 0.4 of its atom's shortest bond.", "A label such as Zr1 counts that element's sites, in the structure's order.", "Plain r²SCAN's moments in the antiferromagnetic metals that we tested were about right where the measured ones are large, but 1 to 2 μB too high where those are about 2 μB or less. Plain r²SCAN also gives moments, small or large, to many metals that have no magnetic order."], "caution": "Some of these results are doubtful; see the notes after them.", "structure": {"cell": {"a": 7.455, "c": 3.739}, "sites": [["Zr", "3f", 0.4144, 0, 0], ["Zr", "3g", 0.7502, 0, 0.5], ["V", "1a", 0, 0, 0], ["As", "2d", "1/3", "2/3", 0.5]], "relaxed_in": "r²SCAN", "starting_structure": "a calculated one from the Open Quantum Materials Database"}, "values": {"magnetic_order": "antiferromagnetic", "kind_of_order_is_decided_in_this_method": false, "net_moment_μB_per_formula_unit": 0.0, "site_moments_μB": {"Zr1": [0.05, -0.05], "V": [0.72, -0.72]}, "list_of_orders": [{"order": "the ground state's order (spins opposed in all of the V–V pairs at 3.74 Å, 2/3 at 7.45 Å and none at 7.49 Å)", "energy_meV_per_magnetic_atom": -2.3}, {"order": "spins opposed in half of the V–V pairs at 3.74 Å, none at 7.45 Å and all at 7.49 Å (0.6 μB on V)", "energy_meV_per_magnetic_atom": -0.8}, {"order": "spins opposed in half of the V–V pairs at 3.74 Å, 2/3 at 7.45 Å and all at 7.49 Å (0.3 μB on V)", "energy_meV_per_magnetic_atom": -0.6}, {"order": "parallel spins (0.5 μB on V)", "energy_meV_per_magnetic_atom": 0}]}, "ground_state": {"method": "r²SCAN", "program": "dft", "energy_above_hull_meV_per_atom": 84}, "notes_on_the_results": {"notes": ["By their coarse meshes of k-points, the list's energies can be several meV off.", "The magnetic order is undecided, since the lowest states are too close to rank with confidence. One of them has a net moment of 0.7 μB per formula unit, and the values are for another. Spins are opposed in all of the V–V pairs at 3.74 Å. The spins form alternating (101) layers, 3.2 Å apart. DFT often gives a metal weak moments that the real one lacks, so this one's may not be real.", "This is the lowest state found from seven collinear starts. The list's distances and energies, per V, are from rougher runs with fewer k-points, on the structure relaxed from parallel spins. With the two compared states relaxed and with the full k-points, this state lies 1.5 meV per V below parallel spins. The list leaves out further states, from +0.1 up."]}}